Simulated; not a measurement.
{"fragment": "OH", "formula": "HO", "covered_by": "O*, 20 in the cell, or 13.7 a nm²", "face": "θ-CuAl₂(001)", "about": "Part of a network of reactions for the thermal atomic layer deposition of CuAl2 on itself. The slab was cut from the crystal at rev-vdW-DF2's lattice (a = 6.044, c = 4.870 Å), and is 7.1 Å thick, with its lowest 55% of atoms held and Al outermost. In rev-vdW-DF2 it had the lowest surface energy of 29 endings of 9 low-index faces that aren't polar, each in its smallest cell, at chemical potentials midway between those of the film's equilibria with its two neighbouring solids. In rev-vdW-DF2's tests of this slab with Cl, CO and an adatom, a finer k-mesh than the energies' moved an energy of adsorption by up to 0.07 eV (5.8%), a wider cell (where the site was the same) by 0.02 eV (1.8%), and more held layers by 0.10 eV (8.0%), where the percentages are of those energies' mean size. The film is taken to be this form of the crystal, though it may grow in another, or be amorphous.", "method": "Plane-wave PAW DFT in our DFT code. rev-vdW-DF2 made the structures and vibrations, from starts that learned potentials proposed, and r²SCAN+rVV10, optB88-vdW and RPBE are single points on those structures. optB88-vdW is close kin to rev-vdW-DF2, so their agreement shows little. RPBE has no dispersion, so it binds large fragments too weakly, to the slab and to each other. A star marks what is adsorbed. Energies are electronic, with no zero-point energy unless they say so. PET-MAD ran with D3 dispersion. The slab is Al64Cu24, with its lowest 48 atoms held, in a cell of 1.46 nm² by 22.5 Å, with a dipole correction. Its k-mesh is 3×3 for structures and 3×3 for energies, which are extrapolated from a Gaussian smearing of 0.2 eV. Each energy had a search for lower electronic states. rev-vdW-DF2's also tested for a magnet, and the other methods have spin only where it found one. In a bond or a structure the slab's atoms are marked (s) and the layer's (l), and z is from the slab's highest atom under the layer alone. Atoms count as bonded within 1.22 times the sum of their covalent radii plus 0.1 Å, and hollows of different stacking aren't told apart. Wavenumbers are with the slab held still, so by the reduced mass the stretch of a bond to one of its atoms is too low, by up to about half where that atom is much the lighter. The layer is held still too, so the stretch of a heavy atom's bond to one of its light atoms can be several times too low. The layer's copies are spectators, and whatever the equation names is added to them. Every structure has that same count, which stay whole on the slab but are arranged anew, and its energy is taken against the layer alone, as its own search arranged it, which needn't be the lowest way. What is added can squeeze the spectators into the rest of a small cell, which can cost more than on a wide face at this coverage. Only a metal atom that is added, bare or in a complex, may bond to spectators, and not if one of its ligands is their like. Any other bond to one counts as another species, and so as another step. Whether such a layer would form, or last at a process's temperature, isn't tested here.", "the_layer_alone_in_rev-vdW-DF2": {"copies_by_their_bonds": {"O to 3 Al": 12, "O to 2 Al and 1 Cu": 6, "O to 2 Al": 2}, "copies_under_a_slab_atom": 3, "it_rebuilds_the_face": "It moves atoms of the slab by up to about 1.8 Å."}, "known_errors": ["Against 9 binding energies of H, O and small molecules on Ru, Rh and Ir, derived from measurements, the mean absolute error was 0.33 eV (29% of the mean size) in rev-vdW-DF2, 0.49 (43%) in r²SCAN+rVV10, 0.33 (29%) in optB88-vdW and 0.29 (25%) in RPBE. In rev-vdW-DF2, all of them were too strong. RPBE's error is mostly that of NH₃ and two alkanes, which it binds too weakly or not at all. In rev-vdW-DF2, 7 differences between them of over 0.2 eV (0.61 on average) were 25% off, and 100% had the right sign. So rev-vdW-DF2 missed our pass mark (0.2 eV and 25%, with differences under 50% off and 85% right in sign). Trends between faces are barely tested. No measured case had a halogen, a precursor or a large ligand, or was on Mo or a compound.", "That check is of clean faces. Among spectators only two values were checked, water's binding among O on Ru and CO's barrier to burning among O on Rh (with 0.44 of a layer, against the measured 0.5), and the mean absolute error was 0.18 eV (20% of the mean size) in rev-vdW-DF2, 0.33 (37%) in r²SCAN+rVV10, 0.18 (21%) in optB88-vdW and 0.27 (30%) in RPBE. These are too few for a pass.", "A lower arrangement may exist. A fragment that is no step's reactant has seldom had such a start.", "Of 161 random states and tops on covered faces, a search twice as long from another seed found one lower by over 0.1 eV for 29 (18%), by 1.12 eV at most, and only a higher one for 25. It found one for 1 of the 2 that had none.", "In 14 random cases with no spin in the narrower cells, VASP's r²SCAN+rVV10 gave the saddles' heights over their two ends within 0.008 eV of this program's on average (1.0% of their mean size), and 0.04 eV at worst."], "search": "The learned potential PET-MAD relaxed 56 starts, and then 32 changes to the lowest. Some were set aside, as it bonded to a spectator (1 start). Another learned potential relaxed the lowest again. DFT relaxed 4 of the proposed structures.", "reaction": "H2O(g) → OH* + 0.5 H2(g)", "its_energy_eV": {"covered": {"r²SCAN+rVV10": -2.29, "optB88-vdW": -2.43, "RPBE": -1.94, "signs": "agree"}, "clean": {"rev-vdW-DF2": -1.49, "r²SCAN+rVV10": -1.74, "optB88-vdW": -1.57, "RPBE": -1.12}}, "rise_from_the_clean_face_eV": {"rev-vdW-DF2": -0.74, "r²SCAN+rVV10": -0.55, "optB88-vdW": -0.86, "RPBE": -0.83, "range": "0.31 eV, 42% of their mean size (0.31 eV without RPBE)", "signs": "agree"}, "in_rev-vdW-DF2": {"bonded": "O to 2 Al", "bonded_on_the_clean_face": "O to 2 Al", "bonds_to_the_slab_Å": {"O1–Al(s)": [1.9, 1.91]}, "own_bonds_Å": {"O1–H2": 0.97}, "bader_charge_e": -0.86, "bader_charges_e": {"O1": -1.44, "H2": 0.57}, "work_function_eV": {"the_layer_alone": 4.37, "with_it": 4.15}, "wavenumbers_cm-1": "205 370 415 504 914 3712", "to_the_nearest_spectators_Å": ["O1–O(l) 2.36", "O1–O(l) 2.88", "O1–O(l) 2.99"], "structure_Å": "O1 0.00 0.00 1.37; H2 -0.17 -0.74 1.98; Al(s) -1.28 1.09 0.46; Al(s) 1.49 0.19 0.21; O(l) 0.29 1.52 -0.40; O(l) -2.57 -0.14 0.09; O(l) 1.82 -1.59 -0.38"}, "notes_on_the_results": {"doubts": ["OH*, with the layer, moves an atom of the slab by about 2.32 Å, so it doesn't simply lie on the face as that was cut."]}, "run_times": ["a search for a fragment's layers with the learned potential PET-MAD (120 atoms): 2,505 s on 16 vCPUs (AMD EPYC).", "anneals by molecular dynamics, and relaxations with a learned potential, and not DFT (108 atoms): 103 s on one shared H100.", "relaxations with a learned potential, and not DFT, 2 runs (108 to 110 atoms): 1 s each on one shared H100.", "rev-vdW-DF2 relaxation of a slab in our DFT code, 9 runs (108 to 110 atoms): 87 to 791 s each on 16 vCPUs (AMD EPYC, Intel Xeon).", "rev-vdW-DF2 single point on a slab in our DFT code, with a search for lower electronic states, 5 runs (108 to 110 atoms): 43 to 904 s each on 16 vCPUs (AMD EPYC, Intel Xeon).", "a search for a fragment's poses with the learned potential PET-MAD (90 atoms): 143 s on 16 vCPUs (AMD EPYC).", "a search for a fragment's poses among spectators with the learned potential PET-MAD (110 atoms): 635 s on 16 vCPUs (Intel Xeon).", "r²SCAN+rVV10 single point on a slab in our DFT code, with a search for lower electronic states, 3 runs (108 to 110 atoms): 130 to 152 s each on 16 vCPUs (AMD EPYC).", "optB88-vdW single point on a slab in our DFT code, with a search for lower electronic states, 3 runs (108 to 110 atoms): 45 to 156 s each on 16 vCPUs (AMD EPYC, Intel Xeon).", "RPBE single point on a slab in our DFT code, with a search for lower electronic states, 3 runs (108 to 110 atoms): 40 to 88 s each on 16 vCPUs (AMD EPYC, Intel Xeon).", "rev-vdW-DF2 force constants of an adsorbate by finite differences in our DFT code (110 atoms): 288 s on 16 vCPUs (AMD EPYC)."]}